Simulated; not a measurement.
{"formula": "Th2N2Te", "space_group": "I4/mmm", "property": "refractive index and optical absorption", "method": {"name": "r²SCAN by independent particles, moved to HSE06's gap, without excitons, local fields, phonons or spin–orbit coupling", "program": "dft", "known_error": "In our tests on 54 crystals with direct gaps over 1.2 eV, it missed the refractive index measured below the gap by 3% on average, while Abbe numbers were about a quarter too high, and absorption near the edge was often only half the measured."}, "notes": ["If p, d or f levels of Te form a band edge, spin–orbit coupling mixes them, which can shrink the spread between polarisations.", "The onsets share the error of HSE06's gap. In our tests on 150 semiconductors to which it gave 1 to 4 eV, HSE06 missed the measured gap by 0.3 eV on average, and was up to about 1 eV too narrow in ionic ones.", "The remaining notes are on the crystal's structure and ground state.", "The gap in r²SCAN is typically 20 to 30% too narrow, by our tests.", "With spin–orbit coupling a gap in r²SCAN is usually too narrow, so it needn't be nearer the real one than the gap without."], "caution": "Some of these results are doubtful; see the notes after them.", "structure": {"cell": {"a": 4.103, "c": 13.177}, "sites": [["Th", "4e", 0, 0, 0.3364], ["N", "4d", 0, 0.5, 0.25], ["Te", "2a", 0, 0, 0]], "relaxed_in": "r²SCAN", "starting_structure": "a measured one from the Crystallography Open Database"}, "values": {"refractive_index_at_long_wavelengths": 2.86, "electronic_permittivity": 8.16, "refractive_index_at_589_nm": 3.12, "refractive_index_at_589_nm_by_polarisation": {"across c": 3.21, "along c": 2.94}, "birefringence_at_long_wavelengths": 0.169, "birefringence_at_589_nm": 0.273, "abbe_number": null, "onset_of_direct_absorption_at_1_per_μm_eV": 2.45, "onset_above_band_gap_eV": 0.1, "onset_of_direct_absorption_at_10_per_μm_eV": 2.96, "direct_absorption_at_589_nm_per_μm": 0, "efficiency_of_an_ideal_solar_cell_0.5_μm_thick_by_direct_absorption_percent": 12.8}, "ground_state": {"method": "r²SCAN", "program": "dft", "energy_above_hull_meV_per_atom": 0, "magnetic_order": "none"}, "notes_on_the_results": {"notes": ["Every transition is moved up by 0.35 eV, which makes the least direct gap 2.38 eV, as in HSE06. The band gap in HSE06 is 2.35 eV, and without phonons nothing is absorbed between the two.", "The transition across r²SCAN's least direct gap, at Γ, is allowed: its Kane energy 2|p|²/m is 1.75 eV, as a mean over polarisations (2.6 across c and 0.00 along c). That is summed over the 2 transitions within about 0.03 eV of the lowest.", "Some polarisation reaches 1 per μm at 2.42 eV, and at 3.18 eV all of them do, a spread of 0.76 eV. By axis, it is first reached at 2.42 eV across c and 3.18 eV along c.", "Up to 9 eV, the mean ε₂, smoothed, has a peak of 21 at 4.8 eV.", "The mean index rises by 0.2968 from 656 to 486 nm, for an Abbe number of 7.2, which doesn't count, since the crystal absorbs at or near those wavelengths.", "Sunlight (AM1.5G) offers 8.2 mA/cm² above the band gap of 2.35 eV, of which a film 500 nm thick on a mirror, with no reflection at its front, absorbs 6.8. With only the radiative loss of a perfect absorber with that gap, a film's efficiency would be 12.8%.", "Spin–orbit coupling, which is left out, narrows the least direct gap by 0.33 eV, and may move the onsets by as much. The absorption at 589 nm could then be much stronger. A solar cell's efficiency could be far from this one."]}, "run_times": {"this_property": ["HSE06 single point with band energies (5 atoms, 147 k-points, bands at 5 k-points): 9 s on 16 vCPUs (AMD EPYC).", "r²SCAN single point with independent-particle optics, 2 runs (5 atoms, 147 k-points): 6 s (1 k-point for the optics, 34 empty bands) and 44 s (46 empty bands) on 4 vCPUs (Intel Xeon).", "Together these used 5.7 vCPU-minutes."]}}